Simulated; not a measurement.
{"material": "Li2AgIn", "space_group": "F-43m (216)", "method": "Plane-wave PAW DFT in our DFT code, on a perfect, fully ordered crystal, which may really be disordered, or stable only at another pressure or temperature. The main method, r²SCAN, relaxed it at 0 K within its space group, and searched its primitive cell for a lower electronic or magnetic state. Its Fermi surface is in r²SCAN, PBEsol, LAK (the meta-GGA of Lebeda, Aschebrock and Kümmel), HSE06 and r²SCAN with spin–orbit coupling, all from that structure and any moments, with no further search. Spin–orbit coupling is left out unless it's named. The interpolated bands were cut into sheets at a row of energies, for a thermal mean at 295 K, and Chambers's formula was summed over the electrons' semiclassical orbits on them, without magnetic breakdown. Except in any section on phonons, the scattering isn't calculated. Every state is assumed to have either the same mean free path λ or the same relaxation time, whose size then cancels from the weak-field Hall coefficient.", "definitions": "The Hall tensor R is that of E = (R B) × J, and is negative for electrons. Its mean is a third of its trace. The Hall density is 1/|eR|, from that mean, and counts the carriers only for a single round pocket. ρλ is the resistivity times an equal path, and its mean is that of the mean conductivity. The Hall mobility is the size of the mean R over the mean resistivity, so in an anisotropic metal it mixes directions. It's left out where the anisotropy is extreme, or puts it above the mobility for every choice of axes. The ballistic conductance is per area of the named plane. x lies along a, y in the plane of a and b, and z at right angles to both.", "tests": "Our tests, as shares of a Hall tensor's largest component (or of 0.5e-10 m³/C, if that is more), for assumed scattering: in the main method, finer meshes and sheets moved about 4,000 metals' tensors at 0 K by a median 0.3%, about one in 100 by over 10%, and the worst by 56%. Our own sum over the triangles stands in for the orbits where the usual sheets failed, where ρλ differs over tenfold between directions, or where the tensors at 0 and 295 K lie very far apart. In PBEsol, VASP with BoltzTraP2 repeated 131 cells of up to 8 atoms within a median 2.5% for equal paths and 5% for equal times, though a tenth were over about 20% off, and the worst 73%. The finer settings moved the mean transverse magnetoresistance at 100 T nm by a median 0.3% of itself and up to 20%, where it's over 0.001%. HSE06's k-mesh is twice as coarse as the others', and neither it nor the phonons' meshes were tested.", "lab_check": "Our Hall coefficients missed their lab check, which was fixed beforehand for equal paths. In 15 nonmagnetic compounds at room temperature, two of them silicides and none an aluminide, the main method's differed from the measured ones by a median 59%, with one sign wrong, and 5 of 14 elements' signs were wrong too. For equal times the compounds' differed by 57%, with no sign wrong. With the phonons' own scattering they differed by 39%, with no sign wrong, in the 14 that gave a value. Most of the measurements are of films or were read off figures, and three doubtful ones were left out. Other studies of three of our worst misses, which we looked for only afterwards, differ from those used by up to tenfold and lie nearer to ours, so these figures may overstate our errors up to twofold.", "series": ["Crystals in F-43m with 1 In, 1+1 Li and 1 X in the primitive cell: Hall coefficients", "Crystals in F-43m with 1 Ag, 1+1 Li and 1 X in the primitive cell: Hall coefficients"], "doubts": ["Some of these results are doubtful; see the notes after them."], "with_the_phonons'_scattering": {"method": "The linearised Boltzmann equation was solved at 295 K, at each functional's own 0 K lattice and without spin–orbit coupling, with harmonic phonons and their couplings from density-functional perturbation theory. It leaves out thermal expansion, anharmonicity, defects and all other scattering. The mean free path is ρλ over the resistivity, averaged over three axes.", "by_method": {"r²SCAN": {"Hall_coefficient_1e-10_m3_C": 1.46, "resistivity_uohm_cm": 7.86, "mean_free_path_nm": 12.4, "Hall_mobility_cm2_V_s": 19.0, "cell_lengths_A": [6.545, 6.545, 6.545]}, "PBEsol": {"Hall_coefficient_1e-10_m3_C": 1.41, "resistivity_uohm_cm": 7.52, "mean_free_path_nm": 12.8, "Hall_mobility_cm2_V_s": 19.0, "cell_lengths_A": [6.484, 6.484, 6.484]}, "RPBE": {"Hall_coefficient_1e-10_m3_C": 1.61, "resistivity_uohm_cm": 9.73, "mean_free_path_nm": 10.6, "Hall_mobility_cm2_V_s": 17.0, "cell_lengths_A": [6.699, 6.699, 6.699]}}, "the_resistivity's_lab_check": "This method missed its lab check. At room temperature the main method differed from the measured phonon-limited resistivities of 10 compounds by a factor of 1.6 on average (7 too low). Studies of one compound can differ by 70%. It differed from 16 less certain values, most of which include defects' resistance, by a factor of 1.9 on average (15 too low)."}, "Hall_coefficient_at_295_K_for_assumed_scattering_1e-10_m3_C": {"r²SCAN": {"equal_mean_free_paths": 0.664, "equal_relaxation_times": 1.04}, "PBEsol": {"equal_mean_free_paths": 0.659, "equal_relaxation_times": 1.08}, "LAK": {"equal_mean_free_paths": 0.682, "equal_relaxation_times": 0.914}, "HSE06": {"equal_mean_free_paths": 0.668, "equal_relaxation_times": 0.986}, "r²SCAN with spin–orbit coupling": {"equal_mean_free_paths": 0.673, "equal_relaxation_times": 1.02}}, "its_mean_for_equal_paths": {"sign": "All 5 methods with a value have it positive, though they share that assumption.", "range_across_methods_1e-10_m3_C": 0.023, "as_percent_of_their_mean_size": 3.4}, "from_that_mean": {"r²SCAN": {"sign": "as of holes", "Hall_density_1e22_per_cm3": 9.4, "Hall_density_per_atom": 1.65, "Hall_mobility_for_each_nm_of_path_cm2_V_s": 0.679}, "PBEsol": {"sign": "as of holes", "Hall_density_1e22_per_cm3": 9.48, "Hall_density_per_atom": 1.66, "Hall_mobility_for_each_nm_of_path_cm2_V_s": 0.672}, "LAK": {"sign": "as of holes", "Hall_density_1e22_per_cm3": 9.15, "Hall_density_per_atom": 1.6, "Hall_mobility_for_each_nm_of_path_cm2_V_s": 0.704}, "HSE06": {"sign": "as of holes", "Hall_density_1e22_per_cm3": 9.35, "Hall_density_per_atom": 1.64, "Hall_mobility_for_each_nm_of_path_cm2_V_s": 0.686}, "r²SCAN with spin–orbit coupling": {"sign": "as of holes", "Hall_density_1e22_per_cm3": 9.27, "Hall_density_per_atom": 1.62, "Hall_mobility_for_each_nm_of_path_cm2_V_s": 0.684}}, "by_band_in_r²SCAN_for_equal_paths": {"about": "The bands near the Fermi level, upwards in energy, but for those with next to no part. Two that a screw axis sticks together on a face of the zone count as one.", "bands": [{"percent_of_the_conductivity": 13.3, "part_of_the_mean_Hall_coefficient_1e-10_m3_C": 0.512}, {"percent_of_the_conductivity": 43.6, "part_of_the_mean_Hall_coefficient_1e-10_m3_C": 0.48}, {"percent_of_the_conductivity": 43.1, "part_of_the_mean_Hall_coefficient_1e-10_m3_C": -0.327}]}, "magnetoresistance": {"about": "The rise of the resistivity in a field, in % and to no finer than 0.001, for equal paths. It depends only on the field times the path. A mean is over fields and currents along x, y and z. These values have no lab check.", "transverse_mean": {"r²SCAN": {"100 T nm": 0.47, "1000 T nm": 18.0}, "PBEsol": {"100 T nm": 0.46, "1000 T nm": 18.0}, "LAK": {"100 T nm": 0.49, "1000 T nm": 18.0}, "HSE06": {"100 T nm": 0.48, "1000 T nm": 18.0}, "r²SCAN with spin–orbit coupling": {"100 T nm": 0.4, "1000 T nm": 17.0}}, "longitudinal_mean": {"r²SCAN": {"100 T nm": 0.3, "1000 T nm": 9.6}, "PBEsol": {"100 T nm": 0.31, "1000 T nm": 9.6}, "LAK": {"100 T nm": 0.28, "1000 T nm": 9.3}, "HSE06": {"100 T nm": 0.29, "1000 T nm": 9.5}, "r²SCAN with spin–orbit coupling": {"100 T nm": 0.23, "1000 T nm": 9.3}}}, "Fermi_surface": {"r²SCAN": {"rho_lambda_1e-16_ohm_m2": 9.78, "mean_speed_1e5_m_s": 11.3, "ballistic_conductance_1e15_S_m2": {"(001)": 0.775, "(110)": 0.752, "(111)": 0.776}}, "PBEsol": {"rho_lambda_1e-16_ohm_m2": 9.8, "mean_speed_1e5_m_s": 10.7, "ballistic_conductance_1e15_S_m2": {"(001)": 0.773, "(110)": 0.751, "(111)": 0.773}}, "LAK": {"rho_lambda_1e-16_ohm_m2": 9.69, "mean_speed_1e5_m_s": 11.7, "ballistic_conductance_1e15_S_m2": {"(001)": 0.78, "(110)": 0.759, "(111)": 0.784}}, "HSE06": {"rho_lambda_1e-16_ohm_m2": 9.73, "mean_speed_1e5_m_s": 12.3, "ballistic_conductance_1e15_S_m2": {"(001)": 0.778, "(110)": 0.756, "(111)": 0.78}}, "r²SCAN with spin–orbit coupling": {"rho_lambda_1e-16_ohm_m2": 9.84, "mean_speed_1e5_m_s": 11.2, "ballistic_conductance_1e15_S_m2": {"(001)": 0.768, "(110)": 0.748, "(111)": 0.772}}}, "at_0_K": {"Hall_coefficient_1e-10_m3_C": {"r²SCAN": {"equal_mean_free_paths": 0.664, "equal_relaxation_times": 1.04}}, "largest_change_of_a_component_with_finer_meshes_and_sheets_in_r²SCAN": {"equal_mean_free_paths": {"1e-10_m3_C": 0.0, "percent_of_the_largest_component": 0.1}, "equal_relaxation_times": {"1e-10_m3_C": 0.001, "percent_of_the_largest_component": 0.1}}}, "copper_calculated_likewise": {"Hall_coefficient_at_295_K_1e-10_m3_C": {"with_the_phonons'_scattering": {"r²SCAN": -0.399, "PBEsol": -0.389, "RPBE": -0.477}, "equal_mean_free_paths": {"r²SCAN": -0.357, "PBEsol": -0.358, "LAK": -0.35, "HSE06": -0.375}, "equal_relaxation_times": {"r²SCAN": -0.452, "PBEsol": -0.453, "LAK": -0.444, "HSE06": -0.472}}, "transverse_magnetoresistance_at_100_T_nm_percent": {"r²SCAN": 0.027, "PBEsol": 0.027, "LAK": 0.027, "HSE06": 0.028}}, "structure_in_r²SCAN": {"conventional_cell": {"lengths_A": [6.5448, 6.5448, 6.5448], "angles_deg": [90.0, 90.0, 90.0]}, "primitive_vectors_A": [[0.0, 3.2724, 3.2724], [3.2724, 0.0, 3.2724], [3.2724, 3.2724, 0.0]], "fractional_sites": [["Li", 0.0, 0.0, 0.0], ["Li", 0.25, 0.25, 0.25], ["Ag", 0.5, 0.5, 0.5], ["In", 0.75, 0.75, 0.75]]}, "notes_on_the_results": {"doubts": ["In HSE06 the program warned of a possible lower state, with a gap or unpaired spins, though true metals can get that warning too. None was searched for."]}, "run_times": ["r²SCAN relaxation of the crystal, with a search for lower electronic states, in our DFT code (4 atoms): 19 s on 32 vCPUs (AMD EPYC).", "r²SCAN Fermi sheets at 295 K, with their orbits in a magnetic field, in our DFT code (4 atoms): 91 s on 16 vCPUs (AMD EPYC).", "r²SCAN Fermi sheets at 0 K, with their orbits in a magnetic field, in our DFT code, 2 runs (4 atoms): 11 to 51 s each on 16 vCPUs (AMD EPYC, Intel Xeon).", "PBEsol Fermi sheets at 295 K, with their orbits in a magnetic field, in our DFT code (4 atoms): 45 s on 16 vCPUs (Intel Xeon).", "LAK Fermi sheets at 295 K, with their orbits in a magnetic field, in our DFT code (4 atoms): 76 s on 16 vCPUs (Intel Xeon).", "HSE06 Fermi sheets at 295 K, with their orbits in a magnetic field, in our DFT code (4 atoms): 133 s on 16 vCPUs (Intel Xeon).", "r²SCAN with spin–orbit coupling Fermi sheets at 295 K, with their orbits in a magnetic field, in our DFT code (4 atoms): 59 s on 16 vCPUs (Intel Xeon).", "r²SCAN phonons and their Hall coefficient, in our DFT code (4 atoms): 419 s on 32 vCPUs (Intel Xeon).", "PBEsol relaxation of the crystal, with a search for lower electronic states, in our DFT code (4 atoms): 19 s on 32 vCPUs (AMD EPYC).", "PBEsol phonons and their Hall coefficient, in our DFT code (4 atoms): 174 s on 32 vCPUs (AMD EPYC).", "RPBE relaxation of the crystal, with a search for lower electronic states, in our DFT code (4 atoms): 20 s on 32 vCPUs (AMD EPYC).", "RPBE phonons and their Hall coefficient, in our DFT code (4 atoms): 447 s on 32 vCPUs (AMD EPYC 9755)."]}